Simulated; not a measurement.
{"formula": "Ni8Ga2P", "space_group": "Immm", "property": "relaxed structure and formation energy", "method": {"name": "r²SCAN", "program": "dft", "known_error": "On alloys and other crystals with few anions or none in our tests, it missed measured formation enthalpies by 0.05 eV per atom and volumes by 1.5% on average. Its competing phases and elements may have used any of our builds. Put on one zero, their energies agreed within 0.13 meV per atom in nine of ten, but about one magnetic run in fifty ended in another state."}, "notes": ["A learned potential took the relaxation's first steps, and DFT finished it. No distortion of lower symmetry was looked for, except any that an order of spins or orbitals brings, so the crystal may be unstable against one.", "The hull is built from a list of measured and predicted phases of these elements, in the same method. Most of those were relaxed by a learned potential and then loosely by DFT, which in a few left the potential's cell as it was.", "In our tests the cohesive energies of 22 transition metals missed by 0.4 eV per atom on average, and a compound carries its elements' errors in proportion.", "The states at the Fermi level are averaged over about 0.1 eV.", "A label such as Ni1 counts that element's sites, in the structure's order.", "Our list of phases has no other structure of this formula, so none was compared."], "values": {"formation_energy_eV_per_atom": -0.308, "energy_above_hull_meV_per_atom": 79, "cohesive_energy_eV_per_atom": 4.52, "band_gap_eV": 0.0, "states_at_fermi_level_per_eV_per_atom": 0.56, "unenhanced_sommerfeld_coefficient_mJ_per_K2_per_mol_of_atoms": 1.31, "density_g_per_cm3": 8.58, "volume_Å3_per_atom": 11.26, "magnetic_order": "none", "dimensions_of_bonding": 3, "is_polar": false, "nearest_neighbours_Å": {"Ni–P": 2.13, "Ni–Ga": 2.42, "Ni–Ni": 2.45}, "neighbours": {"Ni1": "2 P at 2.37 Å, 8 Ni at 2.53 to 2.62 Å and 2 Ga at 2.56 Å", "Ni2": "8 Ni (4 at 2.45, 2 at 2.49 and 2 at 2.54 Å) and 4 Ga (2 at 2.55 and 2 at 2.58 Å) [anticuboctahedron]", "Ni3": "1 P at 2.13 Å, 3 Ga (2 at 2.42 and 1 at 2.52 Å) and 7 Ni at 2.45 to 2.62 Å", "Ga": "12 Ni at 2.42 to 2.58 Å [anticuboctahedron]", "P": "8 Ni (4 at 2.13 and 4 at 2.37 Å) [PNi₈ cube]"}, "shortest_distances_of_other_pairs_Å": {"Ga–Ga": 3.63}, "lowest_mixture_of_other_formulas": [{"formula": "Ni5GaP", "space_group": "P4/mmm", "share_of_atoms": 0.636, "formation_energy_eV_per_atom": -0.449, "structure_is_by_analogy": true}, {"formula": "Ni3Ga", "space_group": "Pm-3m", "share_of_atoms": 0.364, "formation_energy_eV_per_atom": -0.278, "structure_is_from": "the Materials Project"}], "energy_above_that_mixture_meV_per_atom": 79}, "structure": {"cell": {"a": 4.01, "b": 5.108, "c": 12.089}, "sites": [["Ni", "4g", 0, 0.2476, 0], ["Ni", "4i", 0, 0, 0.1825], ["Ni", "8l", 0, 0.244, 0.361], ["Ga", "4j", 0.5, 0, 0.3171], ["P", "2b", 0, 0.5, 0.5]], "relaxed_in": "r²SCAN", "before_relaxation": {"source": "a calculated one from the Alexandria database", "space_group": "Immm", "cell": {"a": 4.055, "b": 5.164, "c": 12.251}, "sites": [["Ni", "4g", 0, 0.2476, 0], ["Ni", "4i", 0, 0, 0.183], ["Ni", "8l", 0, 0.2426, 0.3623], ["Ga", "4j", 0.5, 0, 0.316], ["P", "2b", 0, 0.5, 0.5]]}}, "notes_on_the_results": {"notes": ["The formation energy is relative to ferromagnetic fcc Ni, α-Ga and black P (measured enthalpies usually start from red P or else from white P, which lies higher).", "No lower state came from starting with parallel or opposed spins."]}, "run_times": {"relaxation_and_ground_state": ["The learned potential PET-OMat, first guess at the structure, which DFT may not use (11 atoms): 10 s on 4 vCPUs (AMD EPYC).", "r²SCAN single point, 8 runs (11 atoms): from 8 s (288 k-points, light settings) to 24 s (768 k-points) on 4 vCPUs, summing to 2.1 min.", "r²SCAN single point, 4 runs (spin-polarised, light settings): from 18 s (11 atoms, 240 k-points) to 40 s (22 atoms, 144 k-points) on 16 vCPUs (Intel Xeon), summing to 2.1 min.", "r²SCAN relaxation (11 atoms, 320 k-points, 6 steps): 17 s on 16 vCPUs (Intel Xeon).", "r²SCAN single point with band energies (11 atoms, 432 k-points, bands at 326 k-points): 31 s on 16 vCPUs (Intel Xeon).", "Together these used 55 vCPU-minutes."]}}